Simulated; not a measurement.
{"formula": "Sr4MgGa2", "space_group": "R-3m", "property": "magnetic ground state among collinear orders", "method": {"name": "r²SCAN", "program": "dft", "known_error": "On metals with no moment on V to Ni or in an f shell in our tests, it told rightly whether a magnet has a net moment or is an antiferromagnet in 4 of 7, gave moments to 7 of 18 that have no magnetic order, and made weak magnets' moments several times too large. Its competing phases and elements may have used any of our builds. Put on one zero, their energies agreed within 0.13 meV per atom in nine of ten, but about one magnetic run in fifty ended in another state."}, "notes": ["The moments are spins alone, and a site's is that within a sphere whose radius is about 0.4 of its atom's shortest bond."], "caution": "Some of these results are doubtful; see the notes after them.", "structure": {"cell": {"a": 5.571, "c": 27.175}, "sites": [["Sr", "6c", 0, 0, 0.1282], ["Sr", "6c", 0, 0, 0.3802], ["Mg", "3a", 0, 0, 0], ["Ga", "6c", 0, 0, 0.2557]], "relaxed_in": "r²SCAN", "starting_structure": "a calculated one from the Alexandria database"}, "values": {"magnetic_order": "ferromagnetic", "kind_of_order_is_decided_in_this_method": false, "net_moment_μB_per_formula_unit": 0.26, "magnetisation_T": 0.012, "site_moments_μB": {"Mg": -0.05, "Ga": 0.11}, "spin_polarisation_at_fermi_level_percent": -39, "list_of_orders": [{"order": "parallel spins", "energy_meV_per_magnetic_atom": 0}, {"order": "no moments", "energy_meV_per_magnetic_atom": 3.5}]}, "ground_state": {"method": "r²SCAN", "program": "dft", "energy_above_hull_meV_per_atom": 79}, "notes_on_the_results": {"notes": ["By their coarse meshes of k-points, the list's energies can be several meV off.", "The polarisation is averaged over about 0.1 eV, and is negative since it favours the minority spin.", "The magnetic order is undecided, since the lowest states are too close to rank with confidence. The values are for one of them. DFT often gives a metal weak moments that the real one lacks, so this one's may not be real.", "This is the lowest state found from seven collinear starts. The list's distances and energies, per Ga, are from rougher runs with fewer k-points, on the structure relaxed from parallel spins. With the full k-points, and relaxed only where that promised a gain, the best other state lies 2.9 meV per Ga higher."]}}